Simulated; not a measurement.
{"formula": "CaLa2Y2", "space_group": "R-3m", "property": "relaxed structure and formation energy", "method": {"name": "r²SCAN", "program": "dft", "known_error": "On alloys and other crystals with few anions or none in our tests, it missed measured formation enthalpies by 0.05 eV per atom and volumes by 1.5% on average. Its competing phases and elements may have used any of our builds. Put on one zero, their energies agreed within 0.13 meV per atom in nine of ten, but about one magnetic run in fifty ended in another state."}, "notes": ["A learned potential took the relaxation's first steps, and DFT finished it. No distortion of lower symmetry was looked for, except any that an order of spins or orbitals brings, so the crystal may be unstable against one.", "The hull is built from a list of measured and predicted phases of these elements, in the same method. Most of those were relaxed by a learned potential and then loosely by DFT, which in a few left the potential's cell as it was.", "In our tests the cohesive energies of 22 transition metals missed by 0.4 eV per atom on average, and a compound carries its elements' errors in proportion.", "The states at the Fermi level are averaged over about 0.1 eV.", "The formation energy is relative to fcc Ca, double hcp La and hcp Y (ferromagnetic in r²SCAN, unlike the real metal; the moments lower that metal by about 40 meV per Y atom).", "Our list of phases has no other structure of this formula, so none was compared.", "r²SCAN can give a metal moments that are too large, or that the real one lacks, and can choose the wrong order."], "structure": {"cell": {"a": 3.732, "c": 46.362}, "sites": [["Ca", "3a", 0, 0, 0], ["La", "6c", 0, 0, 0.4041], ["Y", "6c", 0, 0, 0.1984]], "relaxed_in": "r²SCAN", "before_relaxation": {"source": "a calculated one from the Alexandria database", "space_group": "R-3m", "cell": {"a": 3.685, "c": 45.768}, "sites": [["Ca", "3a", 0, 0, 0], ["La", "6c", 0, 0, 0.4046], ["Y", "6c", 0, 0, 0.1982]]}}, "values": {"formation_energy_eV_per_atom": 0.027, "energy_above_hull_meV_per_atom": 27, "cohesive_energy_eV_per_atom": 3.61, "band_gap_eV": 0.0, "states_at_fermi_level_per_eV_per_atom": 1.22, "unenhanced_sommerfeld_coefficient_mJ_per_K2_per_mol_of_atoms": 2.89, "density_g_per_cm3": 4.42, "volume_Å3_per_atom": 37.29, "magnetic_order": "antiferromagnetic", "kind_of_order_is_decided_in_this_method": true, "net_moment_μB_per_formula_unit": 0.0, "dimensions_of_bonding": 3, "is_polar": false, "nearest_neighbours_Å": {"Y–Y": 3.65, "La–Y": 3.67, "Ca–Ca": 3.73}, "neighbours": {"Ca": "6 Ca at 3.73 Å and 6 La at 3.92 Å [cuboctahedron]", "La": "3 Y at 3.67 Å, 6 La at 3.73 Å and 3 Ca at 3.92 Å [cuboctahedron]", "Y": "9 Y (3 at 3.65 and 6 at 3.73 Å) and 3 La at 3.67 Å [cuboctahedron]"}, "lowest_mixture_of_other_formulas": [{"formula": "La", "share_of_atoms": 0.4}, {"formula": "Y", "share_of_atoms": 0.4}, {"formula": "Ca", "share_of_atoms": 0.2}], "energy_above_that_mixture_meV_per_atom": 27}, "run_times": {"relaxation_and_ground_state": ["The learned potential PET-MAD, first guess at the structure, which DFT may not use (5 atoms): 15 s on 4 vCPUs (AMD EPYC).", "r²SCAN single point, 6 runs: from 7 s (5 atoms, 200 k-points, light settings) to 3.2 min (5 atoms, 200 k-points, spin-polarised, light settings) on 4 vCPUs (Intel Xeon), summing to 4.6 min.", "r²SCAN single point, 4 runs (10 atoms, 100 k-points, spin-polarised, light settings): 22 s to 2.9 min each on 16 vCPUs (Intel Xeon), summing to 4.2 min.", "r²SCAN relaxation, 4 runs (5 atoms, spin-polarised): from 39 s (200 k-points, 7 steps) to 82 s (200 k-points, 6 steps) on 16 vCPUs (Intel Xeon), summing to 3.6 min.", "r²SCAN single point with band energies (5 atoms, 675 k-points, bands at 148 k-points, spin-polarised): 94 s on 16 vCPUs (Intel Xeon).", "Together these used 2.8 vCPU-hours."]}}